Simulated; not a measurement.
{"formula": "Sr2Al7", "space_group": "P-3m1", "property": "relaxed structure and formation energy", "method": {"name": "r²SCAN", "program": "dft", "known_error": "On alloys and other crystals with few anions or none in our tests, it missed measured formation enthalpies by 0.05 eV per atom and volumes by 1.5% on average. Its competing phases and elements may have used any of our builds. Put on one zero, their energies agreed within 0.13 meV per atom in nine of ten, but about one magnetic run in fifty ended in another state."}, "notes": ["A learned potential took the relaxation's first steps, and DFT finished it. No distortion of lower symmetry was looked for, except any that an order of spins or orbitals brings, so the crystal may be unstable against one.", "The hull is built from a list of measured and predicted phases of these elements, in the same method. Most of those were relaxed by a learned potential and then loosely by DFT, which in a few left the potential's cell as it was.", "The states at the Fermi level are averaged over about 0.1 eV.", "A label such as Al1 counts that element's sites, in the structure's order.", "The formation energy is relative to fcc Sr (ferromagnetic in r²SCAN, unlike the real metal; the moments lower that metal by about 8 meV per Sr atom) and fcc Al.", "Our list of phases has no other structure of this formula, so none was compared."], "values": {"formation_energy_eV_per_atom": -0.193, "energy_above_hull_meV_per_atom": 74, "cohesive_energy_eV_per_atom": 3.39, "band_gap_eV": 0.0, "states_at_fermi_level_per_eV_per_atom": 0.42, "unenhanced_sommerfeld_coefficient_mJ_per_K2_per_mol_of_atoms": 1.0, "density_g_per_cm3": 3.07, "volume_Å3_per_atom": 21.89, "magnetic_order": "none", "dimensions_of_bonding": 3, "is_polar": false, "nearest_neighbours_Å": {"Al–Al": 2.69, "Sr–Al": 3.29}, "neighbours": {"Sr": "15 Al at 3.29 to 3.68 Å and 3 Sr at 3.85 Å", "Al1": "6 Al at 2.81 Å and 6 Sr at 3.58 Å [icosahedron]", "Al2": "7 Al at 2.69 to 3.16 Å and 4 Sr (2 at 3.29, 1 at 3.40 and 1 at 3.68 Å)"}, "lowest_mixture_of_other_formulas": [{"formula": "SrAl4", "space_group": "I4/mmm", "share_of_atoms": 0.833, "formation_energy_eV_per_atom": -0.26, "structure_is_from": "the Materials Project"}, {"formula": "SrAl2", "space_group": "Imma", "share_of_atoms": 0.167, "formation_energy_eV_per_atom": -0.3, "structure_is_from": "the Materials Project"}], "energy_above_that_mixture_meV_per_atom": 74}, "structure": {"cell": {"a": 6.033, "c": 6.25}, "sites": [["Sr", "2d", "1/3", "2/3", 0.1319], ["Al", "1a", 0, 0, 0], ["Al", "6i", 0.1745, 0.8255, 0.6577]], "relaxed_in": "r²SCAN", "before_relaxation": {"source": "a calculated one from the Open Quantum Materials Database", "space_group": "P-3m1", "cell": {"a": 6.059, "c": 6.251}, "sites": [["Sr", "2d", "1/3", "2/3", 0.1323], ["Al", "1a", 0, 0, 0], ["Al", "6i", 0.1751, 0.8249, 0.6585]]}}, "notes_on_the_results": {"notes": ["The relaxed crystal is itself among the listed phases, one from OQMD.", "No moments survive from a start with parallel spins."]}, "run_times": {"relaxation_and_ground_state": ["The learned potential PET-MAD, first guess at the structure, which DFT may not use (9 atoms): 11 s on 4 vCPUs (AMD EPYC).", "r²SCAN single point, 4 runs (9 atoms): from 6 s (180 k-points, light settings) to 10 s (4×4×4 k-mesh, spin-polarised) on 4 vCPUs (AMD EPYC), summing to 33 s.", "r²SCAN relaxation (9 atoms, 180 k-points, 6 steps): 10 s on 4 vCPUs (AMD EPYC).", "r²SCAN single point with band energies (9 atoms, 336 k-points, bands at 131 k-points): 6 s on 16 vCPUs (AMD EPYC).", "Together these used 5.2 vCPU-minutes."]}}